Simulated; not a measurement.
{"formula": "AlP", "space_group": "F-43m", "property": "sound speeds, the Debye temperature, and rough estimates of the thermal conductivity", "method": {"name": "Christoffel's equation for sound, starting from the crystal as relaxed in RPBE", "program": "dft", "run_in": "RPBE", "by_quantity": ["Debye temperature, longitudinal speed of sound, transverse speed of sound: RPBE, from the elastic constants"], "in_general": "The elastic constants, from strained cells in the ground state's own method, give the speeds and the Debye temperature. Cahill's model gives the conductivity of a glass, and Slack's formula a rough one for the crystal, with no scattering calculated and the anharmonicity guessed from Poisson's ratio. In our test on 51 measured crystals, with r²SCAN's elastic constants, Slack's was typically off by a factor of 2.6, either way. The ground state's own program gives the stresses. Our own scripts fit the elastic constants to them, and apply the published formulas."}, "values": {"longitudinal_sound_speed_of_a_polycrystal_in_km/s": 7.91, "shear_sound_speed_of_a_polycrystal_in_km/s": 4.55, "Debye_mean_of_the_sound_speeds_in_km/s": 5.02, "highest_sound_speed_in_any_direction_in_km/s": 8.38, "lowest_sound_speed_in_any_direction_in_km/s": 3.79, "acoustic_impedance_of_a_polycrystal_in_MRayl": 17.9, "Debye_temperature_from_the_elastic_constants_in_K": 539, "least_lattice_thermal_conductivity_at_300_K_by_Cahill's_model_in_W/(m_K)": 1.01, "lattice_thermal_conductivity_at_300_K_by_Slack's_formula_in_W/(m_K)": 37.1}, "structure": {"cell": {"a": 5.544}, "sites": [["Al", "4a", 0, 0, 0], ["P", "4c", 0.25, 0.25, 0.25]], "relaxed_in": "RPBE", "starting_structure": "a measured one from the Crystallography Open Database"}, "notes_on_the_results": {"notes": ["Sound, from the elastic constants by the DFT code's RPBE: in a polycrystal 7.91 km/s lengthwise and 4.55 in shear, from a bulk modulus of 78.8 GPa, a shear modulus of 46.8 GPa and a density of 2.26 g/cm³. Its acoustic impedance is 17.9 MRayl.", "The three waves' speeds in km/s are 7.35, 5.15 and 5.15 along a. Over all directions they range from 3.79 to 8.38.", "Debye temperature: 539 K, from a mean speed of 5.02 km/s, which is over the single crystal's directions and weights the slowest waves most.", "Cahill's model gives 1.01 W/(m K) at 300 K for the conductivity that its lattice would have as a glass, which is roughly the least that it could have.", "Slack's formula gives 37 W/(m K) at 300 K, for 2 atoms in the primitive cell and a Grüneisen parameter of 1.51, which is only guessed from Poisson's ratio, 0.25. No scattering of phonons was calculated."]}, "run_times": {"this_calculation": ["RPBE relaxation in a fixed cell for the elastic constants, 2 runs (2 atoms, 432 k-points, 3 steps): 3 to 7 s each on 4 vCPUs (Intel Xeon)."]}}